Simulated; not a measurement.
{"formula": "Y2RuIrAl", "space_group": "Imm2", "property": "orbital make-up of the electronic states", "method": {"name": "r²SCAN, with Löwdin's projections of the states", "program": "our DFT code", "known_error": "In our tests on 61 crystals, our DFT code and VASP agreed within 0.05 eV on a centre and 1 point on a share nine times in ten, but another choice of orbitals often changes a share by 10 to 60% of itself, and typically moves a centre by 0.1 eV, or by 0.3 for an early metal's d and 0.7 for a metal's p."}, "notes": ["Our DFT code projects the states on free atoms' orbitals, made orthogonal by Löwdin's method, and our own script averages over energy, so counts and shares are approximate.", "A shell's centre is the mean energy of the middle 80% of its filled states, over all its element's atoms, and its marks are the means around their 10% and 90% points. Its count includes its share of the bonds, so a formally empty shell has one too.", "Energies are from the Fermi level, and states are counted down to −12 eV, or −17 for Y 4d and Al 3p. A shell may have gaps between its marks, so its centre is a mean and needn't be a level. Weight in a distant band can pull a mark far out, and the centre too.", "Densities of states are of both spins, and are converged to about 5%, except beside narrow peaks and in dips. Those at the Fermi level are averaged over about 0.1 eV, so beside a steep edge they take in its tail.", "The rest of the states lies in shells that aren't named, such as most elements' outer s, or in no orbital, as between the atoms. Most metals' empty p shells aren't projected on, so their neighbours' counts and shares take in part of that weight.", "The d shell of Y is wide enough to take in part of the neighbours' states, so its weight in the filled states and at the Fermi level can be too high.", "These states are calculated without spin–orbit coupling, which would split Ir 5d."], "values": {"filled_shells": {"Y 4d": {"electrons_per_atom": 2.0, "centre_eV": -2.44, "lower_mark_eV": -4.7, "upper_mark_eV": -0.5}, "Ru 4d": {"electrons_per_atom": 7.6, "centre_eV": -1.91, "lower_mark_eV": -3.6, "upper_mark_eV": -0.7}, "Ir 5d": {"electrons_per_atom": 8.1, "centre_eV": -2.7, "lower_mark_eV": -3.9, "upper_mark_eV": -1.1}, "Al 3p": {"electrons_per_atom": 2.1, "centre_eV": -3.08, "lower_mark_eV": -4.8, "upper_mark_eV": -0.8}}, "states_at_the_fermi_level_per_eV_per_atom": 0.47, "mean_states_per_eV_per_atom_in_ranges_from_the_fermi_level": {"−1.5 to 0 eV": 0.76, "−0.3 to 0 eV": 0.53, "0 to 0.3 eV": 0.44, "0 to 1.5 eV": 0.7}, "shares_at_the_fermi_level_percent": {"Y 4d": 34, "Ru 4d": 24, "Al 3p": 13, "Ir 5d": 12, "the rest": 17}, "states_at_the_fermi_level_per_eV_per_atom_of_its_element": {"Y 4d": 0.4, "Ru 4d": 0.56, "Ir 5d": 0.29, "Al 3p": 0.32}}, "structure": {"cell": {"a": 4.007, "b": 8.531, "c": 5.866}, "sites": [["Y", "4d", 0, 0.2985, 0], ["Ru", "2a", 0, 0, 0.2663], ["Ir", "2a", 0, 0, 0.7384], ["Al", "2b", 0, 0.5, 0.5048]], "relaxed_in": "r²SCAN", "starting_structure": "a calculated one from the Open Quantum Materials Database"}, "ground_state": {"method": "r²SCAN", "program": "our DFT code", "energy_above_hull_meV_per_atom": 0, "magnetic_order": "none"}, "notes_on_the_results": {"notes": ["Within 1.5 eV of the Fermi level the density of states, per eV and atom and averaged over about 0.1 eV, is highest (1.37) at the lower end of that range. Within 1.5 eV of the Fermi level it is lowest (0.43) at +0.20 eV."]}, "run_times": {"this_property": ["Our DFT code, r²SCAN single point with density of states (5 atoms, 11×11×11 k-mesh, 20×20×20 k-mesh for the density of states): 57 s on 16 vCPUs (AMD EPYC)."]}}